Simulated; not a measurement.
{"formula": "Li2PdO2", "space_group": "Immm", "property": "point defect", "of": {"defect": "interstitial H"}, "method": {"name": "HSE06 supercell at one k-point, with the atoms held where r²SCAN left them after a search in PBEsol, and corrected for its size", "program": "VASP 6.6.1, with our DFT code for the band gap and the permittivities, and pydefect 0.10.1 for the correction"}, "notes": ["Charges from +1 to −1 were calculated, in a supercell of 80 atoms whose images lie 9.6 Å apart. There, at one mean-value k-point, away from Γ, VASP relaxed twelve defect structures with PBEsol, and then, with r²SCAN, the best at each charge that the defect held. A relaxation stops, often at its first step in the second functional, once it is predicted to gain under 4 meV more in the first or 8 meV in the second, and that gain is counted. One that runs out of steps may have up to 50 meV left. The size correction (after Kumagai and Oba) uses a static permittivity of 5.7 to 14.4 by axis.", "Each charge's spin was chosen at a k-point that splits degenerate levels, and in PBEsol unless another came close there, so a higher one may be the true one. Only its likeliest places were calculated, so a lower one may have been missed. Only the nearest neighbours are listed, so longer bonds may be left out.", "In such a compound of Pd, HSE06's gap may be too wide as well as too narrow, and the levels' depths err with it.", "The remaining notes are on the crystal's structure and ground state.", "In our tests on compounds of Rh, Ir, Pd, Pt or Au with oxygen or a halogen, the gap in r²SCAN was typically 30 to 50% narrower than HSE06's, which may itself be too wide."], "structure": {"cell": {"a": 2.991, "b": 3.743, "c": 9.203}, "sites": [["Li", "4i", 0, 0, 0.2992], ["Pd", "2a", 0, 0, 0], ["O", "4j", 0.5, 0, 0.1509]], "relaxed_in": "r²SCAN", "starting_structure": "a measured one from the Crystallography Open Database"}, "values": {"host_band_gap_eV": 3.2, "stable_charges": [1, 0, -1], "transition_levels": [{"charges": "+1/0", "above_valence_band_eV": 1.9, "below_conduction_band_eV": 1.3}, {"charges": "0/-1", "above_valence_band_eV": 2.44, "below_conduction_band_eV": 0.76}]}, "ground_state": {"method": "r²SCAN", "program": "our DFT code", "energy_above_hull_meV_per_atom": 0, "magnetic_order": "none"}, "notes_on_the_results": {"notes": ["VASP then ran HSE06 on three of the defect's structures and on the perfect cell, with the atoms held. Those are the states that were stable in r²SCAN or might become so, and the hybrid hasn't tested any other charge. The valence-band top is the perfect cell's highest level, moved by r²SCAN's step from its k-point to the true top, and the gap of 3.2 eV is HSE06's by our DFT code.", "As the Fermi level rises through the gap, the defect's charge goes from +1 to 0, then −1. (+1/0) lies 1.90 eV above the valence-band top and 1.30 eV below the conduction-band bottom. (0/−1) lies 2.44 eV above the valence-band top and 0.76 eV below the conduction-band bottom.", "Counting from the valence-band top, the study from r²SCAN's energies, in the same gap, has (+1/0) at 1.97 eV; (0/−1) at 2.42 eV.", "At a charge of +1, it has 2 Pd at 1.74 Å. At a charge of 0, with one unpaired electron and 60% of the atoms' spin on one Pd, it has 2 Pd at 1.62 to 1.80 Å. At a charge of −1, with two unpaired electrons and 65% of the atoms' spin on two Pd, it has 2 Pd at 1.68 Å."], "on_the_method": {"known_error": "This sort of defect wasn't checked systematically, but donors' levels deeper than 0.1 eV were 0.3 eV from measured ones on average, and anion vacancies' 0.5 eV."}}, "run_times": {"this_property": ["Our DFT code, r²SCAN single point (5 atoms, 200 k-points): 5 s on 4 vCPUs (AMD EPYC).", "Our DFT code, HSE06 single point with band energies (5 atoms, 243 k-points, bands at 6 k-points): 20 s on 16 vCPUs (AMD EPYC).", "Our DFT code, r²SCAN single point with band energies (5 atoms, 384 k-points, bands at 4 k-points): 7 s on 4 vCPUs (AMD EPYC).", "Our DFT code, r²SCAN DFPT Γ-point phonons, permittivity and Born charges with their ground state (5 atoms, 320 k-points, further k-points of its own for the field's response): 16 s on 16 vCPUs (AMD EPYC).", "pydefect, finite-size charge corrections, 14 runs: 2 to 3 s each on 4 vCPUs (AMD EPYC), summing to 41 s.", "Its runs, timed or not, include those on the perfect crystal, and the semilocal search for the defect's structures."]}}